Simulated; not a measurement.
{"formula": "Cs2Sr2BiAs", "space_group": "P4mm", "property": "electric field gradients and quadrupole couplings", "method": {"name": "r²SCAN+rVV10", "program": "dft", "known_error": "In our tests on 74 crystals, 83 quadrupole couplings of various elements lay typically 10% from the measured ones, and within 25% four times in five, though small ones can be far off."}, "notes": ["The gradients are for atoms at rest. Vzz is the tensor's principal value of largest size. A coupling is the size of eQVzz/h, for the isotope's tabulated quadrupole moment Q (Stone, IAEA, INDC(NDS)-0833, 2021, and for Bi arXiv:2503.19488). A site's number counts its element's sites in the structure's order. The gradients are calculated with harder PAW data than usual, which can change the gradients at elements other than Bi by about a tenth.", "Spin–orbit coupling is left out, which can move the gradients at and beside Bi. In our tests it moved some heavy elements' by next to nothing, and Bi's in Bi₂Se₃ by over half.", "The remaining notes are on the crystal's structure and ground state.", "Without spin–orbit coupling, the gap in r²SCAN+rVV10 of a compound of Pb, Bi or Po can be far wider than the real one, as it is in PbTe and Bi₂Te₃.", "With spin–orbit coupling a gap in r²SCAN+rVV10 is usually too narrow, so it needn't be nearer the real one than the gap without."], "structure": {"cell": {"a": 5.572, "c": 8.637}, "sites": [["Cs", "1a", 0, 0, 0], ["Cs", "1b", 0.5, 0.5, 0.2515], ["Sr", "2c", 0.5, 0, 0.6469], ["Bi", "1a", 0, 0, 0.4314], ["As", "1b", 0.5, 0.5, 0.8159]], "relaxed_in": "r²SCAN+rVV10", "starting_structure": "a calculated one from the Open Quantum Materials Database"}, "values": {"sites": {"Cs1": {"Vzz_1e21_V_per_m2": -1.61, "asymmetry": 0.0, "isotope": "133Cs", "quadrupole_coupling_size_MHz": 0.134, "highest_NQR_line_MHz": 0.029}, "Cs2": {"Vzz_1e21_V_per_m2": -1.77, "asymmetry": 0.0, "isotope": "133Cs", "quadrupole_coupling_size_MHz": 0.147, "highest_NQR_line_MHz": 0.031}, "Sr": {"Vzz_1e21_V_per_m2": -4.37, "asymmetry": 0.7, "isotope": "87Sr", "quadrupole_coupling_size_MHz": 32.2, "highest_NQR_line_MHz": 5.15}, "Bi": {"Vzz_1e21_V_per_m2": 13.6, "asymmetry": 0.0, "Vzz_axis": "along c (towards a neighbouring Cs)", "isotope": "209Bi", "quadrupole_coupling_size_MHz": 139, "highest_NQR_line_MHz": 23.2}, "As": {"Vzz_1e21_V_per_m2": 1.85, "asymmetry": 0.0, "isotope": "75As", "quadrupole_coupling_size_MHz": 13.9, "highest_NQR_line_MHz": 6.97}}}, "ground_state": {"method": "r²SCAN+rVV10", "program": "dft", "energy_above_hull_meV_per_atom": 19, "magnetic_order": "none"}, "notes_on_the_results": {"notes": ["By Löwdin's projections, Bi's p orbital along the axis of Vzz holds 1.28 electrons, and the two across it 1.36 each on average. These counts move charge from anions to cations, so they compare only between sites with like neighbours, and to about 0.03 electron. In our tests an imbalance of under 0.2 electron followed the gradient poorly."]}, "run_times": {"this_property": ["r²SCAN+rVV10 single point with electric field gradients (6 atoms, 150 k-points, 800 eV cutoff): 38 s on 4 vCPUs (Intel Xeon).", "r²SCAN+rVV10 single point (6 atoms, 150 k-points): 27 s on 4 vCPUs (Intel Xeon).", "Together these used 4.3 vCPU-minutes."]}}